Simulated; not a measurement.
{"formula": "CuInZrSe3", "space_group": "Cmcm", "property": "point defect", "of": {"defect": "F on Se's site", "site": ["Se", "8f", 0, 0.3716, 0.0532]}, "method": {"name": "HSE06 supercell at one k-point, with the atoms held where r²SCAN left them after a search in PBEsol, and corrected for its size", "program": "VASP 6.6.1, with our DFT code for the band gap and the permittivities, and pydefect 0.10.1 for the correction"}, "notes": ["Only the nearest neighbours are listed, so longer bonds may be left out.", "A shallow level's depth isn't the hybrid's own, since the model takes its mass and permittivity from the study in r²SCAN.", "The remaining notes are on the crystal's structure and ground state.", "r²SCAN puts Cu's and Ag's filled d levels too high, so such a compound's gap is typically 0.6 to 1.1 eV too narrow, and can close."], "caution": "Some of these results are doubtful; see the notes after them.", "structure": {"cell": {"a": 3.845, "b": 14.425, "c": 10.137}, "sites": [["Cu", "4c", 0, 0.4647, 0.25], ["In", "4c", 0, 0.749, 0.25], ["Zr", "4a", 0, 0, 0], ["Se", "4c", 0, 0.0691, 0.25], ["Se", "8f", 0, 0.3716, 0.0532]], "relaxed_in": "r²SCAN", "starting_structure": "a calculated one from the Alexandria database"}, "values": {"host_band_gap_eV": 0.79, "stable_charges": [1, 0], "transition_levels": [{"charges": "+1/0", "above_valence_band_eV": 0.79, "below_conduction_band_eV": 0.0, "kind": "shallow donor"}]}, "ground_state": {"method": "r²SCAN", "program": "our DFT code", "energy_above_hull_meV_per_atom": 51, "magnetic_order": "none"}, "notes_on_the_results": {"notes": ["Charges from +1 to −1 were calculated, in a supercell of 60 atoms whose images lie 10.1 Å apart. There, at one mean-value k-point, away from Γ, VASP relaxed eleven defect structures with PBEsol, and then, with r²SCAN, the best at each charge that the defect held. A relaxation stops, often at its first step in the second functional, once it is predicted to gain under 4 meV more in the first or 8 meV in the second, and that gain is counted. One that runs out of steps may have up to 50 meV left. The size correction (after Kumagai and Oba) uses a static permittivity of 40 to 75 by axis, from our DFT code's perturbation theory with r²SCAN. That functional gives this crystal a direct gap of only 0.44 eV, so the permittivity is a rough one, from a coarse k-mesh that avoids the points of high symmetry. Of two sites it is on the one that is lowest at a charge of +1, by 0.19 eV in PBEsol. Its other charges were started only there, and on another site its levels may differ.", "VASP then ran HSE06 on two of the defect's structures and on the perfect cell, with the atoms held. Those are the states that were stable in r²SCAN or might become so, and the hybrid hasn't tested any other charge. The valence-band top is the perfect cell's highest level, moved by r²SCAN's step from its k-point to the true top, and the gap of 0.8 eV is HSE06's by our DFT code.", "As the Fermi level rises through the gap, the defect's charge goes from +1 to 0. (+1/0) is shallow: no deeper state of its electron was found, and a hydrogen-like model with a calculated band mass of 0.51 free-electron masses binds it by under 0.01 eV. No negative state was found to be stable in the gap.", "Counting from the valence-band top, the study from r²SCAN's energies, in the same gap, has (+1/0) shallow, under 0.01 eV from the conduction-band bottom by a hydrogen-like model.", "At a charge of +1, it has 2 Zr at 2.20 Å, where Se had 1 Cu at 2.40 Å and 2 Zr at 2.72 Å (of which 1 Cu is now 2.76 Å away), and lies 1.0 Å off the site, and one Cu atom has moved 0.7 Å away from the defect's site.", "In HSE06 some of the charge is in a band at a charge of 0, so that state is left out.", "At a charge of −1 the extra electrons spread widely from each of the search's usual starting structures that settled in PBEsol, whose conduction band lies too low. So four distorted starting structures were relaxed again at a k-point where that band lies 0.36 eV higher. None gave a settled structure with those electrons localised in the gap. A DX centre isn't ruled out.", "These further numbers aren't settled. A state at a charge of 0 isn't counted, since some of the charge is in a band. If it is counted, then by HSE06's own states, at +1 and 0, (+1/0) lies 0.02 eV below the conduction-band bottom. The energy of so spread an electron depends on the cell. At its one k-point, the perfect crystal's lowest empty level lies 0.08 eV above the conduction-band bottom, and the electron gains up to 0.09 eV by exchange with itself."], "on_the_method": {"known_error": "Twenty donors' levels were 0.13 eV from measured ones on average, but the eight deeper than 0.1 eV were 0.3 off and the worst 1.2."}}, "run_times": {"this_property": ["Our DFT code, r²SCAN single point, 2 runs (12 atoms): 12 s (48 k-points) and 21 s (144 k-points) on 4 vCPUs (AMD EPYC).", "Our DFT code, HSE06 single point with band energies (12 atoms, 81 k-points, bands at 4 k-points): 4.2 min on 16 vCPUs (AMD EPYC).", "Our DFT code, HSE06 single point (12 atoms, 81 k-points): 1.8 min on 16 vCPUs (AMD EPYC).", "Our DFT code, r²SCAN single point with band energies (12 atoms, 80 k-points, bands at 4 k-points): 17 s on 4 vCPUs (AMD EPYC).", "Our DFT code, r²SCAN DFPT permittivity and Born charges with their ground state (12 atoms, 48 k-points): 4.4 min on 16 vCPUs (AMD EPYC).", "Our DFT code, r²SCAN DFPT Γ-point phonons with their ground state (12 atoms, 48 k-points): 22 min on 16 vCPUs (AMD EPYC).", "pydefect, finite-size charge corrections, 11 runs: 2 to 3 s each on 4 vCPUs (AMD EPYC), summing to 24 s.", "Its runs, timed or not, include those on the perfect crystal, and the semilocal search for the defect's structures."]}}